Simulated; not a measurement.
{"formula": "Ba3Tb2O5Cl2", "space_group": "I4/mmm", "property": "Seebeck coefficient against doping and temperature", "of": {"carriers": "electrons"}, "method": {"name": "Boltzmann equation at a constant relaxation time, on r²SCAN's bands with spin–orbit coupling", "program": "VASP 6.6.1 and BoltzTraP2 26.3.1", "known_error": "In our only tests with gaps over 1 eV in r²SCAN, on three oxides and TiCoSb, whose gaps reach 2.2 eV, it fell short of all 14 measured coefficients, typically by a third."}, "notes": ["The bands are VASP's, with its own PAW files, since our DFT code can't give spin–orbit coupling with the PAW files that we made to hold 4f in the core. So their gap without the coupling can differ from the ground state's.", "BoltzTraP2 interpolated the bands from 86 k-points that symmetry leaves distinct, and misses further points near the edges by about 1 meV.", "Each mass is that of one parabolic band with as many electrons and the same conductivity or Seebeck coefficient.", "The values without an axis are for grains of all orientations side by side.", "While one sign of carrier conducts, the coefficient depends on how the relaxation time changes with energy, and not on its length. The second set of values has scattering in proportion to the density of states, which in doped crystals missed measurements by more, nearly always falling short, and sometimes had the wrong sign.", "The highest power factor is sought among the dopings of 10¹⁷ to 10²¹ per cm³ that give the coefficient the carriers' own sign, and leave the Fermi level within 0.5 eV of the gap.", "Doping only moves the Fermi level in the static crystal's bands, which is crude at 10²¹ per cm³. Phonon drag and polarons are left out, and whether the crystal can be so doped or so heated isn't calculated.", "The remaining notes are on the crystal's structure and ground state.", "Tb is calculated as trivalent, with its 4f electrons held in the core, so their moment and levels are left out. Its PAW file is pslibrary's, regenerated with an added f projector that was set by agreement with VASP.", "Tb's filled 4f level can really lie above the anions' bands, and narrow the gap greatly.", "The gap in r²SCAN is usually too narrow, unless a real 4f level lies inside it."], "values": {"net_doping_per_cm3": [1e+18, 1e+19, 1e+20, 1e+21], "seebeck_coefficient_microvolt_per_K": {"300 K": [-452, -258, -97, -26], "600 K": [-540, -344, -158, -48], "900 K": [-591, -394, -203, -68]}, "seebeck_coefficient_with_scattering_by_density_of_states_microvolt_per_K": {"300 K": [-395, -205, -69, -13], "600 K": [-494, -299, -128, -16], "900 K": [-547, -350, -164, -22]}, "seebeck_coefficient_by_axis_microvolt_per_K": {"a": {"300 K": [-457, -264, -102, -26], "600 K": [-548, -351, -164, -47], "900 K": [-597, -400, -208, -67]}, "c": {"300 K": [-422, -226, -43, -23], "600 K": [-481, -283, -88, -51], "900 K": [-520, -322, -129, -86]}}, "conductivity_over_relaxation_time_1e18_per_ohm_m_s": {"300 K": [0.04, 0.4, 3.7, 30], "600 K": [0.037, 0.37, 3.5, 29], "900 K": [0.035, 0.35, 3.4, 28]}, "conductivity_over_relaxation_time_by_axis_1e18_per_ohm_m_s": {"a": {"300 K": [0.051, 0.51, 5.0, 43], "600 K": [0.05, 0.5, 4.9, 42], "900 K": [0.048, 0.48, 4.7, 41]}, "c": {"300 K": [0.018, 0.18, 1.1, 2.2], "600 K": [0.012, 0.11, 0.79, 2.2], "900 K": [0.0082, 0.08, 0.61, 2.2]}}, "fermi_level_above_the_conduction_band_bottom_eV": {"300 K": [-0.07, -0.01, 0.1, 0.46], "600 K": [-0.2, -0.08, 0.08, 0.45], "900 K": [-0.35, -0.17, 0.04, 0.44]}, "conductivity_mass_in_electron_masses": {"300 K": [0.7, 0.71, 0.77, 0.95], "600 K": [0.76, 0.76, 0.8, 0.97], "900 K": [0.81, 0.81, 0.84, 1.0]}, "seebeck_mass_in_electron_masses": {"300 K": [0.72, 0.73, 0.74, 0.87], "600 K": [0.72, 0.72, 0.71, 0.8], "900 K": [0.71, 0.71, 0.71, 0.77]}, "highest_power_factor_over_relaxation_time_1e10_W_per_m_K2_s": {"300 K": 3.7, "600 K": 8.8, "900 K": 15}, "doping_at_that_power_factor_per_cm3": {"300 K": 5e+19, "600 K": 1e+20, "900 K": 2e+20}, "seebeck_coefficient_at_that_power_factor_microvolt_per_K": {"300 K": -138, "600 K": -153, "900 K": -144}, "gap_of_these_bands_eV": 3.9}, "structure": {"cell": {"a": 4.444, "c": 24.975}, "sites": [["Ba", "2a", 0, 0, 0], ["Ba", "4e", 0, 0, 0.162], ["Tb", "4e", 0, 0, 0.4141], ["O", "2b", 0, 0, 0.5], ["O", "8g", 0, 0.5, 0.0975], ["Cl", "4e", 0, 0, 0.2944]], "relaxed_in": "r²SCAN", "starting_structure": "a calculated one from the Open Quantum Materials Database"}, "ground_state": {"method": "r²SCAN", "program": "our DFT code", "energy_above_hull_meV_per_atom": 6, "magnetic_order_without_4f_moments": "none"}, "notes_on_the_results": {"notes": ["The bands have a gap of 3.90 eV, against a gap of 4.02 eV without spin–orbit coupling. The 4f electrons of Tb are held in the core. That leaves out their moments, which would scatter the carriers, and their levels, which may lie in the gap and trap them.", "Within 0.3 eV of their bottom, the conduction bands have minima at the zone-boundary point k = (0, 0, 1) (one valley). Here k is in the reciprocal axes of the conventional cell. Valleys with a barrier of under 15 meV between them count as one."]}, "run_times": {"this_property": ["VASP, r²SCAN single point, 2 runs (12 atoms): 66 s (25 k-points, light settings) and 3.0 min (100 k-points) on 4 vCPUs (Intel Xeon).", "VASP, r²SCAN single point with band energies (12 atoms, 49 k-points, bands at 63 k-points): 9.5 min on 4 vCPUs (Intel Xeon).", "VASP, r²SCAN+SOC single point with band energies, 3 runs (12 atoms, 49 k-points): from 11 min (bands at 31 k-points) to 15 min (bands at 53 k-points) on 16 vCPUs, summing to 37 min.", "BoltzTraP2, band interpolation and Boltzmann transport (12 atoms, 30 bands, 86 irreducible k-points): 8 s on 4 vCPUs (Intel Xeon).", "BoltzTraP2, band interpolation and search for valleys (12 atoms, 30 bands, 86 irreducible k-points): 3 s on 4 vCPUs (Intel Xeon).", "Together these used 11 vCPU-hours."]}}